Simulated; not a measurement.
{"formula": "IrCu5", "space_group": "C2/m", "property": "relaxed structure and formation energy", "method": {"name": "r²SCAN", "program": "dft", "known_error": "On alloys and other crystals with few anions or none in our tests, it missed measured formation enthalpies by 0.05 eV per atom and volumes by 1.5% on average. Its competing phases and elements may have used any of our builds. Put on one zero, their energies agreed within 0.13 meV per atom in nine of ten, but about one magnetic run in fifty ended in another state."}, "notes": ["A learned potential took the relaxation's first steps, and DFT finished it. No distortion of lower symmetry was looked for, except any that an order of spins or orbitals brings, so the crystal may be unstable against one.", "The values with spin–orbit coupling rest on a further run, with no atom moved and the spins started along c. All the others leave it out.", "The hull is built from a list of measured and predicted phases of these elements, in the same method. Most of those were relaxed by a learned potential and then loosely by DFT, which in a few left the potential's cell as it was.", "In our tests the cohesive energies of 22 transition metals missed by 0.4 eV per atom on average, and a compound carries its elements' errors in proportion.", "The states at the Fermi level are averaged over about 0.1 eV.", "A label such as Cu1 counts that element's sites, in the structure's order.", "The formation energy is relative to fcc Ir and fcc Cu.", "Our list of phases has no other structure of this formula, so none was compared.", "The magnetic orders were compared without spin–orbit coupling, which is strong on Ir, and can change which is lowest."], "caution": "Some of these results are doubtful; see the notes after them.", "values": {"formation_energy_eV_per_atom": 0.051, "energy_above_hull_meV_per_atom": 51, "cohesive_energy_eV_per_atom": 4.38, "band_gap_eV": 0.0, "states_at_fermi_level_per_eV_per_atom": 0.53, "unenhanced_sommerfeld_coefficient_mJ_per_K2_per_mol_of_atoms": 1.26, "density_g_per_cm3": 11.71, "volume_Å3_per_atom": 12.05, "magnetic_order": "ferromagnetic", "kind_of_order_is_decided_in_this_method": false, "net_moment_μB_per_formula_unit": 0.4, "formation_energy_with_spin_orbit_eV_per_atom": 0.045, "band_gap_with_spin_orbit_eV": 0.0, "states_at_fermi_level_with_spin_orbit_per_eV_per_atom": 0.54, "dimensions_of_bonding": 3, "is_polar": false, "nearest_neighbours_Å": {"Cu–Cu": 2.51, "Ir–Ir": 2.59}, "neighbours": {"Ir": "2 Ir at 2.59 Å and 10 Cu (4 at 2.59 and 6 at 2.60 Å) [cuboctahedron]", "Cu1": "10 Cu (8 at 2.57 and 2 at 2.59 Å) and 2 Ir at 2.60 Å [cuboctahedron]", "Cu2": "10 Cu at 2.51 to 2.65 Å and 2 Ir at 2.59 Å [cuboctahedron]", "Cu3": "10 Cu at 2.52 to 2.65 Å and 2 Ir at 2.60 Å [cuboctahedron]"}, "lowest_mixture_of_other_formulas": [{"formula": "Cu", "share_of_atoms": 0.833}, {"formula": "Ir", "share_of_atoms": 0.167}], "energy_above_that_mixture_meV_per_atom": 51}, "structure": {"cell": {"a": 11.057, "b": 2.59, "c": 5.194, "beta": 103.55}, "sites": [["Ir", "2a", 0, 0, 0], ["Cu", "2c", 0, 0, 0.5], ["Cu", "4i", 0.3309, 0, 0.6616], ["Cu", "4i", 0.3309, 0, 0.171]], "relaxed_in": "r²SCAN", "before_relaxation": {"source": "a calculated one from the Alexandria database", "space_group": "C2/m", "cell": {"a": 11.295, "b": 2.595, "c": 5.262, "beta": 103.59}, "sites": [["Ir", "2a", 0, 0, 0], ["Cu", "2c", 0, 0, 0.5], ["Cu", "4i", 0.331, 0, 0.6622], ["Cu", "4i", 0.3316, 0, 0.1704]]}}, "notes_on_the_results": {"notes": ["Another state ties with parallel spins, which are shown by convention.", "The magnetic order is undecided, since the lowest states are too close to rank with confidence. DFT often gives a metal weak moments that the real one lacks, so this one's may not be real.", "Spin–orbit coupling takes its largest spin moment from 0.36 to 0.21 μB."]}, "run_times": {"relaxation_and_ground_state": ["The learned potential PET-MAD, first guess at the structure, which DFT may not use (6 atoms): 18 s on 4 vCPUs (AMD EPYC).", "r²SCAN single point, 10 runs: from 11 s (6 atoms, 144 k-points, spin-polarised) to 47 s (6 atoms, 1,280 k-points, spin-polarised) on 4 vCPUs, summing to 4.2 min.", "r²SCAN single point, 3 runs (12 atoms, spin-polarised): from 10 s (270 k-points, light settings) to 37 s (640 k-points) on 16 vCPUs, summing to 84 s.", "r²SCAN relaxation, 2 runs (spin-polarised): 25 s (12 atoms, 640 k-points, 4 steps) and 61 s (6 atoms, 600 k-points, 6 steps) on 16 vCPUs.", "r²SCAN relaxation (6 atoms, 1,280 k-points, spin-polarised, 4 steps): 4 s on one H100 GPU.", "r²SCAN single point, 2 runs (spin-polarised, light settings): 22 s (12 atoms, 280 k-points) and 61 s (24 atoms, 160 k-points) on 16 vCPUs (AMD EPYC).", "r²SCAN single point with band energies, 2 runs (6 atoms, 1,280 k-points, spin-polarised): 16 s (bands at 403 k-points) and 27 s (bands at 404 k-points) on 16 vCPUs.", "r²SCAN single point with density of states (6 atoms, 288 k-points, 2,304-point k-mesh for the density of states, spin-polarised): 43 s on 4 vCPUs (AMD EPYC).", "r²SCAN+SOC single point with density of states (6 atoms, 288 k-points, 2,304-point k-mesh for the density of states): 5.8 min on 4 vCPUs (AMD EPYC 9R45).", "Together these used 2.1 vCPU-hours and 4 s of an H100."]}}